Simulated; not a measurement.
{"formula": "SrLa4Bi5", "space_group": "Immm", "property": "relaxed structure and formation energy", "method": {"name": "r²SCAN+rVV10", "program": "our DFT code"}, "notes": ["A learned potential took the relaxation's first steps, and DFT finished it. No distortion of lower symmetry was looked for, except any that an order of spins or orbitals brings, so the crystal may be unstable against one.", "The hull is built from a list of measured and predicted phases of these elements, in the same method. Most of those were relaxed by a learned potential and then loosely by DFT, which in a few left the potential's cell as it was.", "Without spin–orbit coupling, which lowers free atoms of Tl, Pb, Bi and Po, the cohesive energy is too high.", "The states at the Fermi level are averaged over about 0.1 eV.", "A label such as La1 counts that element's sites, in the structure's order.", "Our list of phases has no other structure of this formula, so none was compared."], "values": {"formation_energy_eV_per_atom": -1.204, "energy_above_hull_meV_per_atom": 44, "cohesive_energy_eV_per_atom": 4.36, "band_gap_eV": 0.0, "states_at_fermi_level_per_eV_per_atom": 0.46, "unenhanced_sommerfeld_coefficient_mJ_per_K2_per_mol_of_atoms": 1.08, "density_g_per_cm3": 7.61, "volume_Å3_per_atom": 36.83, "magnetic_order": "none", "formation_energy_with_spin_orbit_eV_per_atom": -1.222, "band_gap_with_spin_orbit_eV": 0.0, "states_at_fermi_level_with_spin_orbit_per_eV_per_atom": 0.34, "dimensions_of_bonding": 3, "is_polar": false, "nearest_neighbours_Å": {"La–Bi": 3.26, "Sr–Bi": 3.32}, "neighbours": {"Sr": "6 Bi (2 at 3.32 and 4 at 3.41 Å) [octahedron]", "La1": "6 Bi (2 at 3.26, 2 at 3.32 and 2 at 3.34 Å) [octahedron]", "La2": "6 Bi (2 at 3.31 and 4 at 3.33 Å) [octahedron]", "Bi1": "4 La at 3.31 Å and 2 Sr at 3.32 Å", "Bi2": "4 La (2 at 3.26 and 2 at 3.33 Å) and 2 Sr at 3.41 Å", "Bi3": "6 La (2 at 3.32, 2 at 3.33 and 2 at 3.34 Å) [octahedron]"}, "lowest_mixture_of_other_formulas": [{"formula": "LaBi", "space_group": "Fm-3m", "share_of_atoms": 0.8, "formation_energy_eV_per_atom": -1.305, "structure_is_from": "the Materials Project"}, {"formula": "Sr11Bi10", "space_group": "I4/mmm", "share_of_atoms": 0.162, "formation_energy_eV_per_atom": -1.06, "structure_is_from": "the Materials Project"}, {"formula": "Sr2Bi3", "space_group": "Pnna", "share_of_atoms": 0.038, "formation_energy_eV_per_atom": -0.855, "structure_is_from": "the Materials Project"}], "energy_above_that_mixture_meV_per_atom": 44}, "structure": {"cell": {"a": 4.7, "b": 6.649, "c": 23.575}, "sites": [["Sr", "2a", 0, 0, 0], ["La", "4i", 0, 0, 0.2006], ["La", "4i", 0, 0, 0.4013], ["Bi", "2d", 0.5, 0, 0.5], ["Bi", "4j", 0.5, 0, 0.1045], ["Bi", "4j", 0.5, 0, 0.301]], "relaxed_in": "r²SCAN+rVV10", "before_relaxation": {"source": "a calculated one from the Alexandria database", "space_group": "Immm", "cell": {"a": 4.72, "b": 6.683, "c": 23.753}, "sites": [["Sr", "2a", 0, 0, 0], ["La", "4i", 0, 0, 0.201], ["La", "4i", 0, 0, 0.4013], ["Bi", "2d", 0.5, 0, 0.5], ["Bi", "4j", 0.5, 0, 0.1051], ["Bi", "4j", 0.5, 0, 0.3012]]}}, "notes_on_the_results": {"notes": ["The values with spin–orbit coupling rest on a further run, with no atom moved. All the others leave it out. In our tests on six compounds, our DFT code and VASP differed by 0.01 eV per atom on average in the coupling's effect on the formation energy. The coupling's change in the states at the Fermi level is only rough, above all near a band's edge, since its tetrahedra aren't corrected for the bands' curvature.", "The formation energy is relative to fcc Sr (ferromagnetic in r²SCAN+rVV10, unlike the real metal; the moments lower that metal by about 8 meV per Sr atom), double hcp La and rhombohedral Bi.", "No lower state came from starting with parallel spins."], "on_the_method": {"known_error": "On compounds with a large volume per atom in our tests, it missed measured formation enthalpies by 0.06 eV per atom and volumes by 1.7% on average. Its competing phases and elements may have used any of our builds. Put on one zero, their energies agreed within 0.13 meV per atom in nine of ten, but about one magnetic run in fifty ended in another state."}}, "run_times": {"relaxation_and_ground_state": ["The learned potential PET-MAD, first guess at the structure, which DFT may not use (10 atoms): 11 s on 4 vCPUs (AMD EPYC).", "Our DFT code, r²SCAN+rVV10 single point, 2 runs (10 atoms): 14 s (96 k-points, light settings) and 16 s (25 k-points, spin-polarised) on 4 vCPUs (AMD EPYC).", "Our DFT code, r²SCAN+rVV10 single point, 2 runs (10 atoms, 96 k-points, spin-polarised, light settings): 8 to 15 s each on 16 vCPUs (AMD EPYC).", "Our DFT code, r²SCAN+rVV10 relaxation, 2 runs (10 atoms): 15 s (120 k-points, 5 steps) and 18 s (288 k-points, 4 steps) on 16 vCPUs (AMD EPYC).", "Our DFT code, r²SCAN+rVV10 single point with band energies (10 atoms, 120 k-points, bands at 117 k-points): 14 s on 16 vCPUs (AMD EPYC).", "Our DFT code, r²SCAN+rVV10 single point with density of states (10 atoms, 64 k-points, 512-point k-mesh for the density of states): 21 s on 16 vCPUs (AMD EPYC).", "Our DFT code, r²SCAN+rVV10+SOC single point with density of states (10 atoms, 64 k-points, 512-point k-mesh for the density of states): 36 s on 16 vCPUs (AMD EPYC).", "Together these used 37 vCPU-minutes."]}}